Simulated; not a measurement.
{"formula": "FeCrO4F", "space_group": "C2/c", "property": "dielectric response", "method": {"name": "r²SCAN+U (U = 2.5 eV on Fe and 1 eV on Cr) finite displacements for the vibrations and the Born charges, by forces and Berry phases, and HSE06 perturbation theory for the electronic permittivity, at 0 K, in its magnetic order and averaged over that order's domains", "program": "dft", "known_error": "In our tests of this method on magnetic insulators in which HSE06 gave a value, most of them with a U, the electronic permittivity was typically 5% from the measured one (12 crystals, whose mean errors reached 10%), and the static one typically 7% (15, many measured at room temperature, whose mean errors reached 21%)."}, "notes": ["Perturbation theory here doesn't take r²SCAN with spin, so the electronic permittivity is HSE06's, on the same structure.", "The indices and the reflectance, at normal incidence, hold well below the gap and above the vibrations, and the polarisability is by Clausius and Mossotti's relation. A single permittivity is a mean over directions, and the single index and the reflectance follow from the mean electronic permittivity. The principal indices are listed lowest first, and the birefringence is their spread.", "Tensors have x along a and y in the plane of a and b, and a Born tensor is that of the atom at its site's listed position, with a row for each direction of the field. An element's sites are numbered in the structure's order.", "The listed frequencies are harmonic, at Γ and transverse, with each degenerate set given once. Stability away from Γ wasn't calculated.", "The remaining notes are on the crystal's structure and ground state.", "In our tests on oxides, the gap in r²SCAN with a U missed measured ones by 0.5 eV on average, and was about as often too wide as too narrow.", "r²SCAN+U can choose the wrong magnetic order, or give one to a crystal that really has none."], "caution": "Some of these results are doubtful; see the notes after them.", "values": {"static_permittivity": 12.4, "electronic_permittivity": 4.14, "ionic_permittivity": 8.25, "refractive_index": 2.04, "principal_refractive_indices": [1.923, 2.001, 2.175], "birefringence": 0.252, "reflectance_below_the_gap": 0.116, "electronic_polarisability_Å3_per_formula_unit": 11.3, "static_permittivity_tensor": [[14.8, 0, 2.5], [0, 10.8, 0], [2.5, 0, 11.6]], "electronic_permittivity_tensor": [[4.48, 0, 0.45], [0, 4.0, 0], [0.45, 0, 3.96]], "born_charges_e": [{"site": "Fe", "mean": 4.75, "tensor": [[5.4, -0.76, 0.71], [-1.96, 4.24, -0.51], [0.48, 1.6, 4.62]]}, {"site": "Cr", "mean": 4.07, "tensor": [[4.26, 0, 0.24], [0, 3.96, 0], [0.55, 0, 3.99]]}, {"site": "O1", "mean": -1.7, "tensor": [[-0.9, -0.85, 0.63], [-0.77, -2.38, 1.18], [0.62, 1.61, -1.81]]}, {"site": "O2", "mean": -1.99, "tensor": [[-3.24, 1.26, -1.45], [1.61, -1.3, 0.8], [-1.48, 0.51, -1.43]]}, {"site": "F", "mean": -1.45, "tensor": [[-1.37, 0, 0.68], [0, -0.84, 0], [0.71, 0, -2.13]]}], "infrared_active_frequencies_cm-1": [116, 135, 155, 167, 198, 200, 211, 249, 288, 332, 341, 376, 379, 413, 418, 444, 470, 877, 888, 890, 944], "permittivity_that_each_adds": [0.13, 0.0, 0.01, 0.77, 2.05, 0.0, 1.14, 0.73, 0.49, 1.09, 0.03, 0.03, 0.0, 0.2, 0.02, 0.05, 0.43, 0.28, 0.32, 0.47, 0.02], "other_optical_frequencies_cm-1": [73, 97, 142, 159, 194, 241, 246, 281, 342, 393, 402, 413, 432, 487, 865, 869, 949, 983], "highest_polar_longitudinal_frequency_cm-1": 1036}, "structure": {"cell": {"a": 7.65, "b": 7.434, "c": 7.507, "beta": 119.99}, "sites": [["Fe", "4a", 0, 0, 0], ["Cr", "4e", 0, 0.3853, 0.25], ["O", "8f", 0.0124, 0.2562, 0.4327], ["O", "8f", 0.2019, 0.4875, 0.8434], ["F", "4e", 0, 0.9299, 0.25]], "relaxed_in": "r²SCAN+U (U = 2.5 eV on Fe and 1 eV on Cr)", "starting_structure": "a calculated one from the Open Quantum Materials Database"}, "ground_state": {"method": "r²SCAN+U", "program": "dft", "energy_above_hull_meV_per_atom": 0, "magnetic_order": "antiferromagnetic"}, "notes_on_the_results": {"notes": ["Those differ slightly, which adds to the error of any difference between the runs, and can by itself fail a check.", "Of the 8.25 that the ions add to the mean permittivity, 2.05 comes from the vibration at 198 cm⁻¹ (kinetic energy 47% F, 34% Fe and 19% O), 1.14 from that at 211 cm⁻¹ (83% Fe and 13% O) and 1.09 from that at 332 cm⁻¹ (63% O and 31% Fe). The lowest vibration that adds 0.1 or more is at 116 cm⁻¹ (53% Fe and 38% O), and adds 0.13. The polar vibrations' mean frequency, weighted by what each adds and taken over inverse squares, is 235 cm⁻¹.", "The lowest optical vibration's kinetic energy is 71% O and 19% Cr, and the highest one's 70% O and 28% Cr.", "The structure's symmetry forbids piezoelectricity.", "For comparison, the crystal was relaxed again and calculated wholly in PBEsol, with a U of 2.8 eV on Cr and 3.5 eV on Fe. Its volume there is 2.5% larger. Its gap on the k-mesh is then 1.79 eV. That gives a mean electronic permittivity of 5.15 and a static one of 14.5, with the lowest vibration at 66 cm⁻¹. That relaxation, and any run in PBEsol with phonons or Berry phases, count in this record's times, but not in its values.", "The remaining notes are on the crystal's structure and ground state.", "The crystal's relaxation began in space group P-1 with 14 atoms in the primitive cell, and ended within 0.03 Å of the higher symmetry of space group C2/c."]}, "run_times": {"this_property": ["r²SCAN+U finite-difference Γ-point phonons with their ground state (28 atoms, 48 k-points, spin-polarised): 39 min on 16 vCPUs (Intel Xeon).", "r²SCAN+U single point with Berry-phase polarisation (28 atoms, 4×4×4 k-mesh, spin-polarised): 3.1 min on 16 vCPUs (Intel Xeon).", "r²SCAN+U single point with Berry-phase polarisation, 42 runs (28 atoms, 4×4×4 k-mesh, spin-polarised): 36 to 82 s each on 16 vCPUs (Intel Xeon), summing to 38 min.", "HSE06 single point (28 atoms, 18 k-points, spin-polarised): 61 s on 16 vCPUs (Intel Xeon).", "HSE06 DFPT permittivity and Born charges with their ground state (28 atoms, 18 k-points, further k-points of its own for the field's response, spin-polarised): 17 min on 32 vCPUs (Intel Xeon).", "PBEsol+U single point, 2 runs (28 atoms, spin-polarised): 8 s (3×3×3 k-mesh) and 25 s (5×5×5 k-mesh) on 16 vCPUs (Intel Xeon).", "PBEsol+U relaxation (28 atoms, 3×3×3 k-mesh, spin-polarised, 8 steps): 26 s on 16 vCPUs (Intel Xeon).", "PBEsol+U single point with band energies, 2 runs (28 atoms, 5×5×5 k-mesh, spin-polarised): 33 s (bands at 21 k-points) and 45 s (bands at 77 k-points) on 16 vCPUs (Intel Xeon).", "PBEsol+U DFPT Γ-point phonons, permittivity and Born charges with their ground state (28 atoms, 36 k-points, further k-points of its own for the field's response, spin-polarised): 5.0 min on 16 vCPUs (Intel Xeon).", "Together these used 32 vCPU-hours."]}}